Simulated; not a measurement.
{"material": "amorphous C₅₄B₄₆ at 2.424 g/cm³", "family": "covalent amorphous films", "design": {"base": "B", "second": "C", "second_percent": 54, "third": null, "third_percent": 0, "fourth": null, "fourth_percent": 0, "packing": 82}, "nominal_atomic_percent": {"B": 46.0, "C": 54.0}, "method": "One cell of this glass, which learned potentials quenched from the melt and DFT then relaxed. One cell's values scatter about the glass's. Springs hindered gas molecules from forming while it was hot, and where there is Si they also hinder any O from bonding to C or H. The density is an input. So fast a quench leaves far more dangling bonds than a real film has, and the composition may really crystallise or unmix. VASP then calculated the cells in r²SCAN+rVV10 at one k-point, without spin. A cell counts as relaxed if no force is over 0.15 eV/Å. A learned potential proposes how the ions follow a strain or a field, and directions in which it slides are pinned. That can leave one cell's modulus a fifth too high. The moduli are Voigt's averages, an upper bound. Neighbours are counted within 0.4 Å of the sum of their covalent radii but not across four-membered rings, and their means are over the atoms other than hydrogen. The mean bond length averages each kind of bond's median, and leaves out bonds to hydrogen. The formation energy is from the elements' crystals and molecules, whose runs had their own cutoff and k-meshes, with no correction. The electrons' responses are plain r²SCAN's. The spectrum is of independent electrons on a finer mesh, with the empty bands raised by HSE06's shift. The index is at 633 nm, from ε∞ in a finite field, with that spectrum's dispersion. A defect's absorption can pull a cell's index below √ε∞.", "check_against_measurements": {"summary": "Against measurements on deposited films, at their measured densities, this method's mean error, and its root-mean-square error in a change, were: Young's modulus 15% high and 31% (9 cases, and 4 with no value); index 31% high and 76% (10 cases, and 7 with no value); dielectric constant κ 4% low and 23% (13 cases, and 1 with no value). Over amorphous materials of all sorts, they were 1% high and 2% for 50 bond lengths, and 1% high and 13% for 53 coordination numbers. The index did no better than predicting no change. No formation energy or thermal conductivity was compared.", "properties": {"Young's modulus": {"bar": "missed, with an error in a change of 31%, against a bar of 22% and 143% for predicting no change", "least_change_taken_as_resolved": "37%"}, "dielectric constant κ": {"bar": "missed, with an error in a change of 23%, against a bar of 15% and 40% for predicting no change", "least_change_taken_as_resolved": "27%"}, "mean bond length": {"bar": "missed, with an error in a change of 2.7% among films, against a bar of 2% and 22% for predicting no change", "least_change_taken_as_resolved": "4%"}, "mean coordination number": {"bar": "missed, with an error in a change of 13% (15% among films), against a bar of 10% and 69% for predicting no change", "least_change_taken_as_resolved": "17%"}}, "failed": {"refractive index": "an error in a change of 76%, against a bar of 3.5% and 18% for predicting no change"}}, "atoms_in_the_cell": {"B": 46, "C": 54}, "density_g_per_cm3": 2.424, "youngs_modulus_gpa": 304.376, "mean_coordination": 3.88, "mean_bond_length_angstrom": 1.592, "formation_energy_ev_per_atom": 0.384, "pressure_gpa": 1.396, "bulk_modulus_gpa": 209.804, "shear_modulus_gpa": 120.956, "failures": [], "structure_from_the_learned_potential": {"cubic_cell_side_angstrom": 9.225, "positions_angstrom": {"B": [[6.129, 3.931, 4.617], [7.042, 2.078, 5.902], [1.809, 5.069, 4.167], [7.031, 5.981, 7.432], [7.576, 3.356, 7.333], [0.217, 7.757, 2.544], [1.223, 1.012, 2.862], [8.028, 4.395, 0.985], [3.971, 3.187, 2.721], [3.285, 5.368, 1.209], [8.87, 8.613, 8.634], [6.238, 7.771, 0.217], [1.925, 8.447, 7.74], [1.136, 3.691, 8.939], [0.123, 9.187, 5.794], [5.098, 4.826, 6.633], [3.38, 1.952, 0.015], [5.988, 4.801, 8.951], [1.746, 3.43, 6.368], [6.589, 6.367, 2.976], [5.992, 2.703, 1.022], [2.472, 2.148, 2.698], [2.995, 8.016, 4.642], [2.708, 0.345, 2.171], [2.636, 7.053, 2.827], [3.934, 1.745, 5.18], [5.711, 1.487, 3.201], [4.682, 6.302, 4.611], [9.059, 2.348, 1.759], [2.435, 5.144, 8.044], [0.777, 3.498, 4.031], [8.102, 0.224, 7.097], [0.441, 5.597, 6.56], [1.028, 5.998, 0.981], [7.79, 7.035, 1.298], [8.587, 6.238, 5.119], [1.552, 7.43, 5.34], [1.058, 1.111, 8.649], [0.088, 1.564, 6.527], [5.673, 5.105, 2.133], [3.779, 0.301, 7.522], [7.473, 0.555, 0.908], [4.675, 8.019, 2.621], [5.415, 8.021, 5.024], [3.515, 4.454, 4.537], [5.904, 1.266, 7.996]], "C": [[3.99, 5.642, 7.529], [6.181, 0.131, 5.315], [3.821, 7.028, 7.001], [1.064, 8.191, 6.549], [0.036, 0.043, 3.032], [5.213, 1.164, 4.645], [5.555, 7.274, 3.668], [1.511, 7.316, 1.751], [2.247, 2.222, 7.139], [2.17, 3.595, 4.862], [6.764, 1.721, 0.054], [8.85, 7.978, 7.043], [4.389, 1.564, 8.079], [1.188, 4.495, 7.323], [0.956, 6.022, 5.068], [6.438, 4.428, 7.454], [7.607, 4.42, 4.318], [6.672, 0.722, 6.698], [8.215, 0.983, 2.234], [8.425, 6.48, 2.632], [3.437, 1.532, 6.668], [3.314, 8.463, 3.2], [4.874, 7.906, 1.059], [7.087, 0.889, 3.112], [3.079, 5.574, 3.302], [0.976, 2.575, 2.79], [2.184, 8.457, 0.944], [8.645, 3.622, 4.819], [1.249, 8.855, 9.036], [4.931, 4.824, 5.098], [4.94, 2.174, 2.061], [3.485, 8.096, 7.948], [3.206, 2.706, 4.146], [4.846, 5.912, 8.76], [8.684, 9.122, 4.405], [8.856, 1.282, 8.047], [3.587, 1.709, 1.562], [6.033, 2.422, 4.811], [2.049, 5.012, 0.328], [8.321, 6.527, 6.684], [7.344, 0.182, 4.317], [2.04, 2.332, 8.589], [6.094, 6.666, 8.424], [7.681, 8.336, 0.454], [4.092, 6.596, 0.635], [4.084, 7.37, 5.621], [3.54, 7.909, 0.24], [8.414, 2.796, 6.023], [7.808, 5.801, 3.813], [4.064, 4.713, 2.37], [6.455, 4.202, 1.139], [8.723, 5.739, 1.265], [8.03, 2.425, 8.607], [8.879, 3.212, 0.427]]}}, "structure_relaxed_by_dft": {"cubic_cell_side_angstrom": 9.225, "positions_angstrom": {"B": [[6.13, 3.95, 4.681], [7.023, 2.04, 5.93], [1.874, 5.093, 4.166], [7.013, 5.987, 7.428], [7.54, 3.35, 7.333], [0.194, 7.746, 2.495], [1.239, 0.964, 2.913], [7.99, 4.388, 0.95], [3.953, 3.135, 2.668], [3.248, 5.393, 1.299], [8.882, 8.582, 8.627], [6.236, 7.767, 0.214], [1.949, 8.479, 7.708], [1.119, 3.728, 8.917], [0.092, 9.16, 5.801], [5.038, 4.843, 6.612], [3.371, 1.95, 0.083], [5.929, 4.804, 8.932], [1.788, 3.488, 6.333], [6.591, 6.364, 2.944], [6.012, 2.689, 1.028], [2.482, 2.117, 2.731], [2.996, 7.966, 4.635], [2.699, 0.334, 2.201], [2.603, 7.052, 2.739], [4.02, 1.838, 5.238], [5.708, 1.503, 3.244], [4.793, 6.362, 4.676], [9.048, 2.355, 1.759], [2.399, 5.159, 8.081], [0.739, 3.342, 4.073], [8.071, 0.166, 7.138], [0.422, 5.583, 6.523], [0.989, 6.001, 0.947], [7.762, 6.994, 1.257], [8.564, 6.215, 5.093], [1.573, 7.385, 5.336], [1.075, 1.152, 8.584], [9.164, 1.494, 6.475], [5.701, 5.096, 2.146], [3.949, 0.339, 7.597], [7.476, 0.538, 0.928], [4.676, 8.014, 2.646], [5.413, 8.062, 5.022], [3.668, 4.396, 4.237], [5.91, 1.237, 8.033]], "C": [[3.945, 5.678, 7.532], [6.19, 0.12, 5.345], [3.835, 7.063, 7.024], [1.083, 8.178, 6.529], [0.023, 0.014, 3.041], [5.21, 1.133, 4.666], [5.578, 7.288, 3.681], [1.454, 7.338, 1.698], [2.371, 2.332, 7.162], [2.131, 3.625, 4.824], [6.778, 1.689, 0.072], [8.862, 7.941, 7.036], [4.412, 1.633, 8.14], [1.164, 4.501, 7.319], [0.941, 6.021, 5.023], [6.403, 4.441, 7.427], [7.6, 4.397, 4.34], [6.65, 0.665, 6.739], [8.208, 0.942, 2.265], [8.408, 6.453, 2.586], [3.576, 1.727, 6.747], [3.296, 8.422, 3.19], [4.88, 7.913, 1.088], [7.116, 0.966, 3.184], [2.921, 5.555, 3.149], [0.962, 2.531, 2.797], [2.183, 8.5, 0.943], [8.622, 3.591, 4.812], [1.27, 8.894, 9.006], [4.918, 4.843, 5.062], [4.986, 2.147, 2.076], [3.531, 8.149, 7.96], [3.221, 2.727, 4.171], [4.819, 5.91, 8.785], [8.67, 9.089, 4.409], [8.856, 1.274, 8.013], [3.6, 1.692, 1.593], [5.992, 2.445, 4.903], [2.051, 5.019, 0.342], [8.295, 6.523, 6.663], [7.347, 0.194, 4.344], [2.066, 2.37, 8.598], [6.09, 6.685, 8.431], [7.711, 8.333, 0.457], [4.072, 6.614, 0.667], [4.102, 7.399, 5.638], [3.544, 7.951, 0.275], [8.388, 2.765, 6.006], [7.799, 5.779, 3.781], [4.116, 4.658, 2.38], [6.421, 4.202, 1.09], [8.721, 5.714, 1.224], [8.004, 2.418, 8.596], [8.872, 3.198, 0.426]]}}, "run_times": ["melt and quenches on learned NEPs in LAMMPS, and an anneal on PET-MAD-S 1.6, 6 runs (100 atoms): 6,981 to 7,140 s each on 4 vCPUs (AMD EPYC).", "r²SCAN+rVV10 relaxation in VASP, 6 runs (100 atoms): 348 to 1,006 s each on 16 vCPUs (AMD EPYC, Intel Xeon).", "r²SCAN response to a field in VASP, 3 runs (100 atoms): 931 to 1,084 s each on 16 vCPUs (AMD EPYC).", "r²SCAN+rVV10 force constants in VASP, 3 runs (100 atoms): 456 to 692 s each on 16 vCPUs (AMD EPYC).", "r²SCAN+rVV10 elastic constants in VASP, 6 runs (100 atoms): 624 to 1,023 s each on 16 vCPUs (AMD EPYC).", "HSE06 levels in VASP, 4 runs (100 atoms): 53 to 88 s each on 16 vCPUs (AMD EPYC, Intel Xeon).", "r²SCAN optical spectrum in VASP, 4 runs (100 atoms): 156 to 233 s each on 16 vCPUs (AMD EPYC, Intel Xeon).", "r²SCAN response to a field in VASP, with no result: 1,385 s on 16 vCPUs (Intel Xeon)."]}